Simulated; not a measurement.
{"formula": "TlSbSe2", "space_group": "P2_1/m", "property": "orbital make-up of the electronic states", "method": {"name": "r²SCAN+rVV10, with Löwdin's projections of the states", "program": "our DFT code", "known_error": "In our tests on 61 crystals, our DFT code and VASP agreed within 0.05 eV on a centre and 1 point on a share nine times in ten, but another choice of orbitals often changes a share by 10 to 60% of itself, and typically moves a centre by 0.1 eV, or by 0.3 for an early metal's d and 0.7 for a metal's p."}, "notes": ["Our DFT code projects the states on free atoms' orbitals, made orthogonal by Löwdin's method, and our own script averages over energy, so counts and shares are approximate.", "A shell's centre is the mean energy of the middle 80% of its filled states, over all its element's atoms, and its marks are the means around their 10% and 90% points. Its count includes its share of the bonds, so a formally empty shell has one too.", "Energies are from the valence-band top, and states are counted down to −17 eV. A shell may have gaps between its marks, so its centre is a mean and needn't be a level. Weight in a distant band can pull a mark far out, and the centre too.", "The shares of the highest filled and the lowest empty state are means over any states that are degenerate with them. Those within 0.3 eV can differ, since a flatter band nearby can outweigh that state.", "The rest of the states lies in shells that aren't named, such as most elements' outer s, or in no orbital, as between the atoms.", "These states are calculated without spin–orbit coupling, which would split Sb 5p, Se 4p and Tl 6p.", "The remaining notes are on the crystal's structure and ground state.", "Without spin–orbit coupling, a narrow gap in r²SCAN+rVV10 of a compound of Sb, Te, Hg or Tl can be too wide as well as too narrow."], "values": {"filled_shells": {"Tl 6s": {"electrons_per_atom": 1.8, "centre_eV": -4.7, "lower_mark_eV": -6.4, "upper_mark_eV": -1.0}, "Tl 6p": {"electrons_per_atom": 1.1, "centre_eV": null, "lower_mark_eV": null, "upper_mark_eV": -1.0}, "Sb 5s": {"electrons_per_atom": 1.9, "centre_eV": -8.52, "lower_mark_eV": -12.8, "upper_mark_eV": -1.6}, "Sb 5p": {"electrons_per_atom": 2.5, "centre_eV": null, "lower_mark_eV": null, "upper_mark_eV": -1.7}, "Se 4p": {"electrons_per_atom": 4.5, "centre_eV": -2.49, "lower_mark_eV": -5.9, "upper_mark_eV": -0.7}}, "shares_within_0.3_eV_of_the_valence_band_top_percent": {"Se 4p": 67, "Tl 6s": 13, "Sb 5s": 8, "Sb 5p": 5, "Tl 6p": 4, "the rest": 3}, "shares_within_0.3_eV_of_the_conduction_band_bottom_percent": {"Sb 5p": 41, "Tl 6p": 21, "Se 4p": 19, "Sb 5s": 3, "Tl 6s": 2, "the rest": 14}, "shares_of_the_highest_filled_state_percent": {"Se 4p": 65, "Tl 6s": 17, "Sb 5s": 9, "Sb 5p": 4, "Tl 6p": 3, "the rest": 2}, "shares_of_the_lowest_empty_state_percent": {"Sb 5p": 45, "Tl 6p": 21, "Se 4p": 12, "Sb 5s": 1, "Tl 6s": 1, "the rest": 19}}, "structure": {"cell": {"a": 9.125, "b": 4.1, "c": 12.734, "beta": 109.8}, "sites": [["Tl", "2e", 0.0551, 0.25, 0.3558], ["Tl", "2e", 0.6862, 0.25, 0.1416], ["Sb", "2e", 0.1876, 0.25, 0.1106], ["Sb", "2e", 0.5818, 0.25, 0.3894], ["Se", "2e", 0.0603, 0.25, 0.8954], ["Se", "2e", 0.2073, 0.25, 0.6067], ["Se", "2e", 0.6065, 0.25, 0.8852], ["Se", "2e", 0.6541, 0.25, 0.6049]], "relaxed_in": "r²SCAN+rVV10", "starting_structure": "a measured one from the Crystallography Open Database"}, "ground_state": {"method": "r²SCAN+rVV10", "program": "our DFT code", "energy_above_hull_meV_per_atom": 0, "magnetic_order": "none"}, "notes_on_the_results": {"notes": ["Part of Tl 6p lies far down, among the s bands, which pull its lower mark down to −13.3 eV, and can pull its centre too, which comes out at −4.64 eV, so neither is given as a value.", "Part of Sb 5p lies far down, among the s bands, which pull its lower mark down to −10.7 eV, and can pull its centre too, which comes out at −4.02 eV, so neither is given as a value.", "The remaining notes are on the crystal's structure and ground state.", "The crystal's relaxation began in space group P2_1 with 16 atoms in the primitive cell, and ended within 0.03 Å of the higher symmetry of space group P2_1/m."]}, "run_times": {"this_property": ["Our DFT code, r²SCAN+rVV10 single point with density of states (16 atoms, 54 k-points, 490-point k-mesh for the density of states): 2.0 min on 16 vCPUs (AMD EPYC)."]}}